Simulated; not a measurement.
{"formula": "Sr4AsS2Cl", "space_group": "I4/mmm", "property": "spin–orbit splittings at the band edges", "method": {"name": "r²SCAN with spin–orbit coupling", "program": "dft", "known_error": "In our tests on 11 semiconductors with no atom heavier than tellurium, r²SCAN's split-off energies were typically 5% under the measured ones (in Carrier and Wei, arXiv:cond-mat/0403409), while its gaps are usually too narrow, and its spin splittings have had only one test against measurement (Sakano et al., arXiv:1205.3005)."}, "notes": ["The bands, and so the gap, were made self-consistent with spin–orbit coupling, with no atom moved.", "The crystal has an inversion, which with time reversal keeps every level twofold, so no band's spins are split.", "Coordinates of k are in the reciprocal axes of the conventional cell.", "The remaining notes are on the crystal's structure and ground state.", "The gap in r²SCAN+rVV10 is typically 20 to 30% too narrow, by our tests."], "values": {"r²SCAN_gap_without_the_coupling_eV": 1.44, "r²SCAN_gap_with_the_coupling_eV": 1.39, "valence_top_at": "zone-boundary point k = (0, 0, 1)", "conduction_bottom_at": "Γ", "valence_spin_splitting_meV": 0, "valence_spin_splitting_coefficient_α_eV_Å": 0, "conduction_spin_splitting_meV": 0, "conduction_spin_splitting_coefficient_α_eV_Å": 0}, "structure": {"cell": {"a": 6.095, "c": 12.298}, "sites": [["Sr", "4c", 0, 0.5, 0], ["Sr", "4e", 0, 0, 0.2421], ["As", "2a", 0, 0, 0], ["S", "4d", 0, 0.5, 0.25], ["Cl", "2b", 0, 0, 0.5]], "relaxed_in": "r²SCAN+rVV10", "starting_structure": "a calculated one from the Alexandria database"}, "ground_state": {"method": "r²SCAN+rVV10", "program": "dft", "energy_above_hull_meV_per_atom": 16, "magnetic_order": "none"}, "notes_on_the_results": {"notes": ["Without the coupling, neither edge is a threefold level that lies clear of the other bands, so no split-off energy is given."]}, "run_times": {"this_property": ["r²SCAN single point, 2 runs (8 atoms): 7 s (36 k-points) and 13 s (200 k-points) on 4 vCPUs (Intel Xeon).", "r²SCAN single point with band energies, 2 runs (8 atoms, 36 k-points): 8 s (bands at 19 k-points) and 12 s (bands at 49 k-points) on 4 vCPUs (Intel Xeon).", "r²SCAN+SOC single point with band energies (8 atoms, 36 k-points, with a search for the band edges over many further k-points): 8 s on 16 vCPUs (Intel Xeon).", "Together these used 4.8 vCPU-minutes."]}}